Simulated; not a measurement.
{"material": "amorphous Si₈₄Ba₆Al₅B₅ oxynitride with 41% N", "nominal_atomic_percent": {"Al": 1.95, "B": 1.95, "Ba": 2.34, "N": 25.04, "O": 36.03, "Si": 32.7}, "how_its_cells_were_made": "The learned potential PET-MAD-S 1.6 cooled 6 melts of about 102 atoms (starting temperature 4000 to 4300 K) at 110 to 120 K/ps, with its pressure corrected to DFT's, to 45% of their starting temperature, and then to 300 K in a few ps. VASP, in r²SCAN+rVV10 without spin, then relaxed each glass's atoms and volume at 0 K. Springs kept the hot anions from pairing. So fast a quench leaves more disorder than a real glass has, and the composition may really crystallise or unmix.", "caution": "Some of these results are doubtful; see the notes after them.", "cells": 6, "density": {"method": "The volume that VASP's r²SCAN+rVV10 gave after the learned potential's quench.", "known_error": "It was 4% from the measured density (root mean square) in 45 oxide glasses and dense films.", "g_per_cm3": 2.81}, "thermal_conductivity": {"method": "Calculated by the harmonic theory of Allen and Feldman, in r²SCAN+rVV10 without spin, by our plane-wave PAW DFT code. That relaxed each cell's atoms again at its volume, to 0.003 eV/Å, and found its force constants by perturbation theory, at 500 eV and Γ. They were interpolated to 4×4×4 wavevectors, with the long-ranged forces of the Born charges. A mode's diffusivity sums its couplings to the others by the heat flux, and we gave that sum's delta function a Gaussian's standard deviation of 1.5 to 1.6 meV, which is four spacings of the lower half of the modes. The modes have Bose–Einstein statistics, and the structure is frozen at every temperature. Anharmonicity, the long free paths of sound waves, any electrons' heat and a film's interfaces are left out.", "known_error": "It usually reads low, and it failed its check on films. For about 55 bulk oxide glasses at room temperature, it gave a median 0.8 of the measured value, and 0.65 to 1.1 for eight in ten. About a quarter of those were measured as diffusivities, which we multiplied by our own heat capacities. For 19 oxide and nitride films the median was 0.8 too, but that range was 0.5 to 1.6, and it predicted the changes between one laboratory's films no better than assuming none. In–Zn and In–Ga–Zn oxides read 0.45 to 0.75, and no oxide of Hf or Zr could be checked. Other temperatures are nearly unchecked, and the cold values can be much lower still, as Si₃N₄'s was at 100 K.", "numerical_tests": "In tests on three to fourteen oxide cells each, other k-points, a higher cutoff or HSE06 moved the value at 300 K by under 2%. Twice the atoms moved Al₂O₃'s by 2%, and SiO₂'s by −1 ± 8%. VASP's force constants, with our own sum, agreed within 3% in two cells.", "at_300_k_w_per_m_k": 0.973, "its_standard_error_over_the_cells": 0.03, "by_cell_at_300_k_w_per_m_k": {"1": 1.07, "2": 0.925, "3": 1.0, "4": 1.03, "5": 0.904, "6": 0.908}, "thermal_diffusivity_at_300_k_mm2_per_s": 0.53, "by_temperature_w_per_m_k": {"100 K": 0.412, "150 K": 0.621, "200 K": 0.774, "250 K": 0.888, "300 K": 0.973, "400 K": 1.09, "500 K": 1.16, "600 K": 1.21}}, "minimum_thermal_conductivity": {"method": "Cahill and Pohl's formula, for comparison, with the speeds of sound from Voigt's averages of VASP's r²SCAN+rVV10 elastic constants. For those a learned potential proposed how the ions follow a strain.", "known_error": "For about 75 oxides and nitrides, the value at 300 K was a median 1.0 times the measured one, and 0.7 to 1.6 for eight in ten. Such cells' Young's moduli average about a fifth under the measured ones, so the speeds are probably a tenth low.", "longitudinal_and_transverse_speeds_km_per_s": [7.2, 4.21], "at_300_k_w_per_m_k": 1.3, "at_high_temperature_w_per_m_k": 1.6}, "thermodynamics": {"method": "Our harmonic sums over the same r²SCAN+rVV10 modes of our DFT code, at constant volume.", "known_error": "They weren't checked against measurements. They leave out anharmonicity, expansion, the glass transition and the configurational entropy.", "heat_capacity_j_per_g_k": {"100 K": 0.21, "150 K": 0.346, "200 K": 0.465, "250 K": 0.567, "300 K": 0.653, "400 K": 0.783, "500 K": 0.871, "600 K": 0.931}, "vibrational_entropy_at_300_k_j_per_k_and_mole_of_atoms": 13.0, "zero_point_energy_mev_per_atom": 105.0}, "vibrations": {"method": "Our sums over the same harmonic r²SCAN+rVV10 modes and Allen–Feldman diffusivities of our DFT code, with the cells pooled. A participation ratio is 1 where all atoms share a mode's energy equally.", "known_error": "They weren't checked against measurements. In four cells of various glasses, VASP's wavenumbers agreed within about 5 cm⁻¹ (root mean square). So small a cell describes the lowest band poorly, and overstates a localised mode's participation ratio.", "columns": ["per cent of the modes", "their mean diffusivity in mm²/s", "per cent of the conductivity at 300 K", "their mean participation ratio at Γ", "per cent of the infrared intensity at Γ, by the Born charges of every cell"], "by_wavenumber_per_cm": {"0 to 100": [4.4, 0.786, 11.1, 0.14, 0.3], "100 to 200": [10.4, 0.744, 23.8, 0.44, 0.6], "200 to 300": [11.8, 0.666, 22.6, 0.46, 1.1], "300 to 400": [12.9, 0.558, 18.6, 0.48, 3.5], "400 to 500": [11.6, 0.411, 10.7, 0.45, 7.5], "500 to 600": [6.7, 0.344, 4.3, 0.39, 4.2], "600 to 700": [6.8, 0.304, 3.2, 0.34, 4.4], "700 to 800": [7.7, 0.245, 2.3, 0.3, 8.4], "800 to 900": [7.1, 0.187, 1.3, 0.22, 17.3], "900 to 1000": [6.2, 0.181, 0.8, 0.16, 19.9], "1000 to 1100": [6.4, 0.231, 0.8, 0.18, 17.0], "1100 to 1200": [5.3, 0.244, 0.5, 0.15, 9.5], "1200 to 1300": [1.9, 0.146, 0.1, 0.05, 3.0], "1300 to 1400": [0.4, 0.075, 0.0, 0.02, 1.5], "1400 to 1500": [0.2, 0.037, 0.0, 0.02, 0.6], "1800 to 1900": [0.1, 0.032, 0.0, 0.02, 0.3], "1900 to 2000": [0.1, 0.028, 0.0, 0.02, 0.7], "2000 to 2100": [0.1, 0.029, 0.0, 0.02, 0.4]}}, "dielectric_response": {"method": "Perturbation theory in r²SCAN+rVV10 by our DFT code, on a shifted 2×2×2 mesh, with the ions' part from the harmonic modes at Γ. One soft mode can dominate that part in a cell, so these are medians over every cell.", "known_error": "These weren't themselves checked against measurements. In 356 oxide cells both constants were a median 2% above those of a method in VASP, whose static constant erred by about 25% against measured oxides. That one was 1.6 to 1.8 times too high for five of nine films with much La or Zr, and only 0.4 to 0.6 of the four highest measured constants, those of Nb₂O₅, SrTa₂O₆, LaLuO₃ and a bismuth borate.", "electronic_dielectric_constant": 2.94, "static_dielectric_constant": 6.7, "mean_born_charges_e": {"Al": 2.74, "B": 2.02, "Ba": 2.68, "N": -2.15, "O": -1.82, "Si": 3.17}}, "notes_on_the_results": {"caution": ["In these cells, as last relaxed in r²SCAN+rVV10 by our DFT code, boron has only two neighbours within 2 Å at 4 of 12 sites. The learned potential's fast quench often leaves such atoms, which a real glass needn't have. In r²SCAN+rVV10, cells with them typically have a harmonic mode at 1,800 to 2,100 cm⁻¹, which cells without them lack."]}, "run_times": ["r²SCAN+rVV10 relaxation, perturbation theory with a field and Allen–Feldman sums in our DFT code, 6 runs (97 to 105 atoms): 368 to 448 s each on 16 vCPUs (AMD EPYC)."]}